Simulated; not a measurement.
{"formula": "SrCa2P", "space_group": "R-3m", "property": "orbital make-up of the electronic states", "method": {"name": "r²SCAN+rVV10, with Löwdin's projections of the states", "program": "our DFT code", "known_error": "In our tests on 61 crystals, our DFT code and VASP agreed within 0.05 eV on a centre and 1 point on a share nine times in ten, but another choice of orbitals often changes a share by 10 to 60% of itself, and typically moves a centre by 0.1 eV, or by 0.3 for an early metal's d and 0.7 for a metal's p."}, "notes": ["Our DFT code projects the states on free atoms' orbitals, made orthogonal by Löwdin's method, and our own script averages over energy, so counts and shares are approximate."], "caution": "Some of these results are doubtful; see the notes after them.", "values": {"filled_shells": null, "shares_at_the_fermi_level_percent": null}, "structure": {"cell": {"a": 4.235, "c": 30.558}, "sites": [["Sr", "3a", 0, 0, 0], ["Ca", "6c", 0, 0, 0.2135], ["P", "3b", 0, 0, 0.5]], "relaxed_in": "r²SCAN+rVV10", "starting_structure": "a calculated one from the Alexandria database"}, "ground_state": {"method": "r²SCAN+rVV10", "program": "our DFT code", "energy_above_hull_meV_per_atom": 114, "magnetic_order": "ferromagnetic", "kind_of_order_is_decided_in_this_method": false}, "notes_on_the_results": {"notes": ["A run for this analysis departs from the ground state's: a moment differs by 0.85 μB. So one of the two isn't converged, or they are in different states. For that reason its figures, which follow, don't count as the crystal's values. Filled states per atom, of the shells that this analysis covers, with their centre, and in brackets their mean energies around the 10% and the 90% mark: P 3p, 5.0 electrons at −2.13 eV (−3.06 to −1.33). Energies are from the Fermi level, and states are counted down to −17 eV. A shell may have gaps between its marks, and a little weight in a distant band can pull either one far out.", "A run for this analysis departs from the ground state's: a moment differs by 0.85 μB. So one of the two isn't converged, or they are in different states. For that reason its figures, which follow, don't count as the crystal's values. States at the Fermi level, per eV and per atom of each element: Sr 4d 0.672, Ca 3d 0.121 and P 3p 0.083. So the states there are 50% Sr 4d, 18% Ca 3d, 6% P 3p and 26% in other orbitals. The d shells of Sr and Ca are wide enough to take in part of their neighbours' states, so their shares can be too high. All the states, of both spins, per eV and atom: 0.337 at the Fermi level. Below it they average 0.585 over 0.3 eV and 0.471 over 1.5 eV, and above it 0.726 and 0.958. Averaged over about 0.1 eV, the curve that gives those means has 0.736 at its own Fermi level, so the figures at the Fermi level depend much on how the states are smeared and sampled. Within 1.5 eV of the Fermi level, and averaged over about 0.1 eV, that density is highest (1.35) at +1.05 eV. It is lowest (0.22) at −1.15 eV.", "The remaining notes are on the crystal's structure and ground state.", "The magnetic order is undecided, since no order with opposed spins was tried. DFT often gives a metal weak moments that the real one lacks, so this one's may not be real."]}, "run_times": {"this_property": ["Our DFT code, r²SCAN+rVV10 single point with density of states, 8 runs (4 atoms, 18×18×18 k-mesh for the density of states, spin-polarised): from 54 s (10×10×10 k-mesh) to 2.3 min (15×15×15 k-mesh) on 16 vCPUs (AMD EPYC), summing to 12 min.", "Of these, the runs added for the analysis of the shells (methods run: r²SCAN+rVV10) used 98 vCPU-minutes.", "Of these, the runs added for the analysis of the Fermi level (methods run: r²SCAN+rVV10) used 94 vCPU-minutes.", "A calculation may also rest on runs that weren't added for it."]}}